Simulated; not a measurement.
{"material": "V₄As₃ on c-BN(110)", "family": "contacts to nitride semiconductors", "design": {"semiconductor": "c-BN", "face": "(110)", "contact": "V4As3"}, "name": "V₄As₃ on c-BN(110)", "semiconductor": "c-BN", "semiconductor_face": "(110)", "contact": "V4As3", "contact_structure": "relaxed from COD 1527137", "contact_space_group": "C2/m", "spin": "none, so any magnetic order is left out", "terminating_element": null, "segregated_element": null, "method": "Periodic cells of alternating semiconductor and contact, each with two interfaces and its own orientation of the contact, which takes the strain. The learned potential PET-MAD chose each cell's endings and arrangement. Our DFT code then relaxed all but the semiconductor's middle in r²SCAN (PAW, 480 eV). A barrier joins r²SCAN's Fermi level to the bulk's HSE06 band edges through the electrostatic potential in that middle, with spin–orbit coupling in the valence edge. It and the interface energy are means of the cell's two interfaces. The interface energy is against the bulk semiconductor and the strained contact, whose strain energy is the learned potential's, at the chemical potentials given, which are in the middle of any range that is left free, and against the pure element for any added atoms. That with no reservoir has each cell at the potentials that favour it least, of those that the two crystals allow. A relaxation has settled once its forces are under 0.12 eV/Å and the next step promises under 0.03 eV, or once they are under 0.35 eV/Å and two steps have gained under 0.03 eV.", "check_against_measurements": {"summary": "This method failed its comparison with measurements on such contacts. Against published electron barriers of 13 contacts on GaN and AlN, it was 1.16 eV off (root mean square), though studies of n-type and p-type layers differ by more than that among themselves. Within one study, the difference between two contacts was 1.00 eV off, which is worse than the 0.42 eV of predicting none. AlGaN₂, BN, most compounds and interface energies are unchecked. That comparison came before the search was made to favour stoichiometric faces, and a rerun of most of its cases was still worse than predicting none. The calculated gaps of GaN and AlN are 3.15 and 5.61 eV, against a measured 3.43 (Liu et al., MRS Proceedings) and 6.02 (Physical Review B 82, 075208, 2010). So these values are this method's, and aren't known to be a real contact's.", "properties": {}}, "notes": ["with one cell, the barrier is that of the arrangement found, and another search could give a different one", "arsenic's chemical potential is against its layers as r²SCAN relaxed them, which lie much further apart than in grey arsenic", "every interface is clean and at 0 K; the search lets the outer 3 to 4 Å of each crystal mix, which for a reactive metal can take up most or all of the contact, as that may be only 11 Å thick", "the search is short and can miss the lowest arrangement, and the barriers have no image lowering or band bending", "the k-mesh is shifted to leave out the zone's centre, so states at a band's very edge aren't sampled; a negative barrier means that the Fermi level lies in the band, and its size is rough", "VASP supplied the band edges' small steps from the k-mesh to the true extrema, and the spin–orbit shift", "in choosing the cells, any more or less N than a stoichiometric face has was priced at whichever end of the semiconductor's range of chemical potentials favours it least"], "electron_barrier_eV": 3.03, "hole_barrier_eV": 2.76, "hse06_band_gap_eV": 5.78, "interface_energy_J_per_m2": 3.67, "interface_energy_with_no_reservoir_J_per_m2": 3.94, "values_are": "means over the cells", "cells_without_a_result": 0, "barrier_standard_error_eV": 0.27, "barrier_standard_error_is": "from the 0.27 eV by which such a contact's cells usually scatter", "chemical_potentials_against_the_elements_eV": {"B": -1.32, "N": -1.32, "V": -0.47, "As": -0.63}, "cells": [{"contact_face": "(100)", "contact_strains_percent": [-2.3, -6.9], "area_angstrom2": 55.4, "formula": "As24B96N96V36", "electron_barrier_eV": 3.03, "hole_barrier_eV": 2.76, "interface_energy_J_per_m2": 3.67, "k_mesh": [4, 4, 1], "largest_force_eV_per_angstrom": 0.207, "relaxation_settled": true, "thickest_mixed_layer_angstrom": 0.0, "contact_atoms": 60, "contact_atoms_over_3.6_angstrom_from_the_semiconductors": 44, "structure_from_the_learned_potential": {"lattice_angstrom": [[5.11, 3.613, 0.0], [-5.11, 7.227, 0.0], [-2.372, 1.434, 36.354]], "species": ["V", "V", "As", "V", "V", "As", "As", "As", "As", "As", "V", "V", "V", "V", "V", "V", "N", "N", "N", "B", "B", "N", "B", "N", "B", "N", "B", "B", "N", "B", "B", "N", "B", "N", "N", "N", "B", "B", "N", "B", "N", "N", "N", "B", "B", "N", "N", "B", "N", "B", "B", "B", "B", "B", "N", "B", "B", "N", "B", "B", "N", "N", "N", "N", "N", "B", "B", "B", "N", "N", "B", "N", "N", "B", "B", "N", "N", "N", "N", "N", "N", "N", "B", "B", "B", "B", "B", "B", "N", "N", "N", "N", "N", "N", "B", "B", "B", "B", "B", "B", "N", "N", "N", "N", "N", "N", "B", "B", "B", "B", "B", "B", "N", "N", "N", "N", "N", "N", "B", "B", "B", "B", "B", "B", "N", "N", "N", "N", "N", "N", "B", "B", "B", "B", "B", "B", "N", "N", "N", "N", "N", "N", "B", "B", "B", "B", "B", "B", "N", "B", "B", "B", "N", "N", "B", "N", "N", "B", "N", "B", "N", "N", "N", "B", "N", "N", "B", "B", "B", "N", "B", "B", "B", "N", "B", "B", "N", "B", "N", "B", "B", "N", "N", "N", "B", "B", "B", "N", "N", "N", "N", "B", "B", "N", "B", "N", "B", "B", "B", "N", "N", "B", "N", "B", "B", "N", "N", "N", "V", "V", "V", "V", "V", "V", "As", "As", "As", "As", "As", "V", "V", "As", "V", "V", "V", "V", "As", "As", "V", "V", "As", "As", "As", "As", "V", "V", "V", "V", "V", "V", "V", "V", "As", "As", "As", "As", "V", "V", "As", "As", "V", "V"], "cartesian_positions_angstrom": [[-0.7, 5.44, -14.336], [1.863, 7.262, -14.262], [4.345, 3.779, -13.565], [-3.491, 6.668, -13.507], [-0.902, 8.505, -13.489], [1.806, 1.946, -13.445], [1.396, 5.105, -13.143], [-1.098, 3.39, -13.071], [-1.396, 6.428, -12.224], [1.18, 8.211, -12.084], [2.678, 3.56, -11.59], [0.004, 1.795, -11.55], [-0.14, 10.1, -11.359], [2.508, 6.194, -11.357], [-2.544, 8.274, -11.164], [-0.008, 4.65, -11.184], [2.549, 2.65, -9.638], [-0.013, 2.716, -9.61], [-2.562, 6.336, -9.556], [1.242, 1.855, -9.54], [-1.284, 1.86, -9.54], [0.002, 6.225, -9.537], [-1.271, 9.058, -9.499], [0.013, 9.873, -9.458], [1.279, 5.469, -9.458], [2.548, 6.3, -9.457], [-1.284, 5.526, -9.44], [-3.8, 5.576, -9.36], [3.83, 4.483, -8.329], [0.004, 7.214, -8.327], [2.559, 3.591, -8.311], [1.292, 8.112, -8.32], [-0.005, 3.613, -8.309], [1.261, 0.898, -8.293], [1.291, 4.466, -8.29], [-1.278, 8.099, -8.289], [-2.563, 7.229, -8.272], [-0.001, 0.01, -8.256], [-1.287, 4.505, -8.279], [-2.547, 3.623, -8.26], [2.566, 2.692, -7.029], [-0.007, 2.701, -7.03], [0.004, 6.315, -7.018], [-1.282, 1.795, -7.011], [1.278, 1.798, -7.007], [-2.563, 6.313, -7.0], [0.003, 9.929, -6.989], [1.281, 5.404, -6.992], [2.553, 6.316, -6.996], [-1.267, 9.019, -6.996], [-3.836, 5.417, -6.98], [-1.276, 5.417, -6.986], [2.557, 3.606, -5.735], [0.0, 7.224, -5.732], [3.831, 4.507, -5.748], [-2.557, 3.608, -5.72], [-0.005, 3.613, -5.736], [1.278, 4.503, -5.735], [-0.001, 0.0, -5.722], [-2.555, 7.227, -5.724], [1.273, 0.898, -5.739], [1.274, 8.12, -5.744], [-1.275, 8.123, -5.74], [-1.283, 4.51, -5.734], [2.558, 2.709, -4.466], [-1.282, 1.807, -4.462], [1.277, 1.81, -4.464], [1.28, 5.422, -4.455], [0.004, 6.325, -4.468], [0.002, 9.938, -4.463], [-3.832, 5.419, -4.458], [2.553, 6.326, -4.46], [-0.005, 2.711, -4.471], [-1.276, 5.425, -4.456], [-1.274, 9.034, -4.459], [-2.559, 6.324, -4.461], [1.278, 8.13, -3.194], [1.278, 0.903, -3.194], [3.832, 4.517, -3.194], [-1.278, 4.517, -3.194], [-1.278, 8.13, -3.194], [1.278, 4.517, -3.194], [-2.555, 7.227, -3.194], [2.555, 3.613, -3.194], [0.0, 3.613, -3.194], [0.0, 7.227, -3.194], [-5.11, 7.227, -3.194], [-2.555, 3.613, -3.194], [-2.555, 6.323, -1.916], [2.555, 2.71, -1.916], [0.0, 2.71, -1.916], [0.0, 6.323, -1.916], [0.0, 9.936, -1.916], [2.555, 6.323, -1.916], [-1.278, 9.033, -1.916], [-1.278, 1.807, -1.916], [1.278, 5.42, -1.916], [-3.832, 5.42, -1.916], [1.278, 1.807, -1.916], [-1.278, 5.42, -1.916], [-1.278, 8.13, -0.639], [3.832, 4.517, -0.639], [1.278, 4.517, -0.639], [1.278, 8.13, -0.639], [1.278, 0.903, -0.639], [-1.278, 4.517, -0.639], [-5.11, 7.227, -0.639], [0.0, 3.613, -0.639], [-2.555, 3.613, -0.639], [-2.555, 7.227, -0.639], [2.555, 3.613, -0.639], [0.0, 7.227, -0.639], [0.0, 9.936, 0.639], [0.0, 2.71, 0.639], [2.555, 6.323, 0.639], [-2.555, 6.323, 0.639], [2.555, 2.71, 0.639], [0.0, 6.323, 0.639], [1.278, 1.807, 0.639], [1.278, 5.42, 0.639], [-1.278, 5.42, 0.639], [-1.278, 9.033, 0.639], [-1.278, 1.807, 0.639], [-3.832, 5.42, 0.639], [1.278, 0.903, 1.916], [1.278, 4.517, 1.916], [-1.278, 4.517, 1.916], [-1.278, 8.13, 1.916], [3.832, 4.517, 1.916], [1.278, 8.13, 1.916], [2.555, 3.613, 1.916], [-2.555, 3.613, 1.916], [0.0, 7.227, 1.916], [-5.11, 7.227, 1.916], [0.0, 3.613, 1.916], [-2.555, 7.227, 1.916], [2.555, 2.71, 3.194], [2.555, 6.323, 3.194], [0.0, 6.323, 3.194], [0.0, 9.936, 3.194], [0.0, 2.71, 3.194], [-2.555, 6.323, 3.194], [-1.278, 1.807, 3.194], [-1.278, 5.42, 3.194], [-3.832, 5.42, 3.194], [1.278, 1.807, 3.194], [1.278, 5.42, 3.194], [-1.278, 9.033, 3.194], [1.278, 4.52, 4.465], [2.561, 3.618, 4.459], [0.007, 0.001, 4.458], [-2.557, 7.228, 4.461], [1.279, 0.908, 4.459], [3.84, 4.52, 4.468], [0.003, 3.616, 4.462], [-1.278, 4.518, 4.461], [-1.279, 8.129, 4.466], [-2.555, 3.614, 4.46], [1.283, 8.137, 4.467], [0.006, 7.233, 4.464], [2.552, 2.701, 5.739], [0.006, 9.921, 5.735], [0.001, 6.321, 5.743], [-1.276, 5.421, 5.724], [-2.558, 6.314, 5.747], [0.006, 2.705, 5.746], [1.276, 1.8, 5.721], [1.281, 5.423, 5.73], [-1.27, 1.808, 5.734], [2.561, 6.319, 5.744], [-3.827, 5.411, 5.737], [-1.276, 9.027, 5.732], [2.554, 3.61, 6.985], [-1.27, 4.513, 7.0], [0.002, 3.613, 6.987], [0.012, -0.024, 6.992], [1.276, 0.893, 6.992], [-2.541, 3.601, 7.006], [1.274, 4.514, 7.012], [0.009, 7.22, 7.017], [-2.556, 7.215, 7.012], [3.841, 4.5, 7.014], [-1.279, 8.118, 7.027], [1.296, 8.116, 7.033], [1.278, 5.426, 8.283], [-1.275, 5.439, 8.27], [1.27, 1.809, 8.265], [0.023, 9.882, 8.281], [2.541, 2.687, 8.288], [-0.004, 6.317, 8.304], [2.565, 6.289, 8.3], [-1.27, 9.027, 8.299], [-1.268, 1.786, 8.322], [0.002, 2.693, 8.32], [-3.823, 5.391, 8.319], [-2.555, 6.298, 8.336], [2.549, 3.743, 9.387], [0.022, 3.757, 9.391], [0.004, 0.026, 9.456], [-1.266, 4.47, 9.465], [1.263, 0.874, 9.46], [-2.534, 3.638, 9.516], [3.831, 4.388, 9.539], [-2.558, 7.303, 9.525], [-0.02, 7.267, 9.565], [1.281, 4.52, 9.578], [-1.276, 8.135, 9.597], [1.285, 8.062, 9.669], [1.298, 6.252, 11.169], [-1.165, 9.864, 11.157], [-3.856, 7.815, 11.342], [-1.336, 4.344, 11.374], [1.137, 9.076, 11.574], [-1.393, 7.332, 11.583], [0.041, 2.529, 12.118], [2.582, 4.335, 12.238], [-0.224, 5.652, 13.033], [2.277, 7.397, 13.114], [-0.611, 8.832, 13.468], [4.69, 4.091, 13.517], [2.102, 2.273, 13.518], [-3.12, 6.994, 13.543], [-0.658, 3.524, 14.284], [1.84, 5.327, 14.337], [1.352, 8.731, 14.973], [-1.143, 6.931, 14.969], [3.911, 5.164, 15.697], [1.355, 3.342, 15.713], [3.746, 2.681, 15.788], [1.187, 0.877, 15.803], [0.943, 6.65, 16.285], [-1.612, 4.842, 16.25], [0.706, 9.686, 17.097], [-1.844, 7.877, 17.089], [2.178, 4.908, 17.423], [-0.392, 3.1, 17.419], [1.968, 2.483, 18.173], [4.52, 4.295, 18.173], [-0.589, 6.105, 18.181], [1.966, 7.91, 18.178], [-0.79, 9.089, 18.93], [-3.347, 7.297, 18.928], [0.67, 4.314, 19.244], [3.225, 6.132, 19.261], [0.442, 7.36, 20.11], [-2.12, 5.558, 20.072], [2.742, 4.098, 20.545], [0.188, 2.295, 20.57], [-2.529, 8.858, 20.647], [0.009, 10.654, 20.64], [-0.011, 5.23, 21.359], [2.586, 7.103, 21.388]]}, "structure_relaxed_in_r2scan": {"lattice_angstrom": [[5.11, 3.613, 0.0], [-5.11, 7.227, 0.0], [-2.566, 1.837, 36.361]], "species": ["V", "V", "As", "V", "V", "As", "As", "As", "As", "As", "V", "V", "V", "V", "V", "V", "N", "N", "N", "B", "B", "N", "B", "N", "B", "N", "B", "B", "N", "B", "B", "N", "B", "N", "N", "N", "B", "B", "N", "B", "N", "N", "N", "B", "B", "N", "N", "B", "N", "B", "B", "B", "B", "B", "N", "B", "B", "N", "B", "B", "N", "N", "N", "N", "N", "B", "B", "B", "N", "N", "B", "N", "N", "B", "B", "N", "N", "N", "N", "N", "N", "N", "B", "B", "B", "B", "B", "B", "N", "N", "N", "N", "N", "N", "B", "B", "B", "B", "B", "B", "N", "N", "N", "N", "N", "N", "B", "B", "B", "B", "B", "B", "N", "N", "N", "N", "N", "N", "B", "B", "B", "B", "B", "B", "N", "N", "N", "N", "N", "N", "B", "B", "B", "B", "B", "B", "N", "N", "N", "N", "N", "N", "B", "B", "B", "B", "B", "B", "N", "B", "B", "B", "N", "N", "B", "N", "N", "B", "N", "B", "N", "N", "N", "B", "N", "N", "B", "B", "B", "N", "B", "B", "B", "N", "B", "B", "N", "B", "N", "B", "B", "N", "N", "N", "B", "B", "B", "N", "N", "N", "N", "B", "B", "N", "B", "N", "B", "B", "B", "N", "N", "B", "N", "B", "B", "N", "N", "N", "V", "V", "V", "V", "V", "V", "As", "As", "As", "As", "As", "V", "V", "As", "V", "V", "V", "V", "As", "As", "V", "V", "As", "As", "As", "As", "V", "V", "V", "V", "V", "V", "V", "V", "As", "As", "As", "As", "V", "V", "As", "As", "V", "V"], "cartesian_positions_angstrom": [[-0.744, 5.679, -14.283], [1.744, 7.495, -14.229], [4.394, 3.79, -13.518], [-3.461, 6.685, -13.542], [-0.878, 8.522, -13.52], [1.849, 1.931, -13.382], [1.434, 5.184, -13.247], [-1.09, 3.425, -13.311], [-1.437, 6.444, -12.147], [1.233, 8.348, -12.005], [2.652, 3.604, -11.574], [-0.057, 1.989, -11.556], [-0.167, 10.166, -11.322], [2.601, 6.286, -11.435], [-2.522, 8.334, -11.121], [-0.052, 4.584, -11.258], [2.55, 2.659, -9.626], [-0.013, 2.727, -9.6], [-2.562, 6.364, -9.556], [1.23, 1.872, -9.527], [-1.29, 1.877, -9.546], [0.012, 6.202, -9.58], [-1.25, 9.085, -9.495], [0.015, 9.91, -9.445], [1.294, 5.463, -9.491], [2.544, 6.308, -9.5], [-1.295, 5.514, -9.501], [-3.798, 5.592, -9.396], [3.83, 4.506, -8.326], [0.004, 7.205, -8.362], [2.56, 3.6, -8.321], [1.282, 8.122, -8.338], [-0.008, 3.633, -8.326], [1.265, 0.924, -8.286], [1.295, 4.477, -8.305], [-1.265, 8.108, -8.302], [-2.558, 7.251, -8.302], [0.0, 0.035, -8.269], [-1.292, 4.515, -8.301], [-2.55, 3.632, -8.309], [2.563, 2.705, -7.031], [-0.009, 2.714, -7.034], [0.004, 6.32, -7.033], [-1.287, 1.815, -7.028], [1.273, 1.82, -7.017], [-2.557, 6.334, -7.012], [0.003, 9.944, -6.999], [1.281, 5.417, -7.024], [2.55, 6.328, -7.017], [-1.267, 9.031, -7.016], [-3.83, 5.434, -7.005], [-1.279, 5.426, -7.021], [2.556, 3.614, -5.749], [0.001, 7.224, -5.753], [3.829, 4.52, -5.749], [-2.553, 3.617, -5.747], [-0.001, 3.616, -5.753], [1.279, 4.517, -5.749], [-0.002, 0.005, -5.734], [-2.557, 7.231, -5.741], [1.275, 0.91, -5.742], [1.276, 8.132, -5.748], [-1.276, 8.13, -5.745], [-1.274, 4.52, -5.745], [2.554, 2.709, -4.471], [-1.279, 1.81, -4.47], [1.275, 1.808, -4.469], [1.279, 5.42, -4.469], [0.0, 6.321, -4.472], [-0.002, 9.938, -4.464], [-3.833, 5.424, -4.465], [2.555, 6.326, -4.471], [-0.001, 2.713, -4.473], [-1.279, 5.421, -4.468], [-1.278, 9.034, -4.467], [-2.556, 6.326, -4.467], [1.278, 8.13, -3.194], [1.278, 0.903, -3.194], [3.832, 4.517, -3.194], [-1.278, 4.517, -3.194], [-1.278, 8.13, -3.194], [1.278, 4.517, -3.194], [-2.555, 7.227, -3.194], [2.555, 3.613, -3.194], [0.0, 3.613, -3.194], [0.0, 7.227, -3.194], [-5.11, 7.227, -3.194], [-2.555, 3.613, -3.194], [-2.555, 6.323, -1.916], [2.555, 2.71, -1.916], [0.0, 2.71, -1.916], [0.0, 6.323, -1.916], [0.0, 9.936, -1.916], [2.555, 6.323, -1.916], [-1.278, 9.033, -1.916], [-1.278, 1.807, -1.916], [1.278, 5.42, -1.916], [-3.832, 5.42, -1.916], [1.278, 1.807, -1.916], [-1.278, 5.42, -1.916], [-1.278, 8.13, -0.639], [3.832, 4.517, -0.639], [1.278, 4.517, -0.639], [1.278, 8.13, -0.639], [1.278, 0.903, -0.639], [-1.278, 4.517, -0.639], [-5.11, 7.227, -0.639], [0.0, 3.613, -0.639], [-2.555, 3.613, -0.639], [-2.555, 7.227, -0.639], [2.555, 3.613, -0.639], [0.0, 7.227, -0.639], [0.0, 9.936, 0.639], [0.0, 2.71, 0.639], [2.555, 6.323, 0.639], [-2.555, 6.323, 0.639], [2.555, 2.71, 0.639], [0.0, 6.323, 0.639], [1.278, 1.807, 0.639], [1.278, 5.42, 0.639], [-1.278, 5.42, 0.639], [-1.278, 9.033, 0.639], [-1.278, 1.807, 0.639], [-3.832, 5.42, 0.639], [1.278, 0.903, 1.916], [1.278, 4.517, 1.916], [-1.278, 4.517, 1.916], [-1.278, 8.13, 1.916], [3.832, 4.517, 1.916], [1.278, 8.13, 1.916], [2.555, 3.613, 1.916], [-2.555, 3.613, 1.916], [0.0, 7.227, 1.916], [-5.11, 7.227, 1.916], [0.0, 3.613, 1.916], [-2.555, 7.227, 1.916], [2.555, 2.71, 3.194], [2.555, 6.323, 3.194], [0.0, 6.323, 3.194], [0.0, 9.936, 3.194], [0.0, 2.71, 3.194], [-2.555, 6.323, 3.194], [-1.278, 1.807, 3.194], [-1.278, 5.42, 3.194], [-3.832, 5.42, 3.194], [1.278, 1.807, 3.194], [1.278, 5.42, 3.194], [-1.278, 9.033, 3.194], [1.277, 4.518, 4.467], [2.555, 3.614, 4.466], [-0.002, -0.002, 4.466], [-2.558, 7.226, 4.47], [1.275, 0.902, 4.465], [3.833, 4.516, 4.47], [0.001, 3.615, 4.468], [-1.276, 4.517, 4.469], [-1.28, 8.125, 4.469], [-2.552, 3.613, 4.47], [1.278, 8.126, 4.473], [-0.001, 7.225, 4.472], [2.556, 2.712, 5.738], [-0.001, 9.927, 5.74], [0.0, 6.331, 5.753], [-1.276, 5.426, 5.742], [-2.557, 6.321, 5.753], [-0.002, 2.71, 5.748], [1.279, 1.807, 5.738], [1.277, 5.426, 5.743], [-1.277, 1.803, 5.753], [2.558, 6.324, 5.749], [-3.83, 5.415, 5.751], [-1.282, 9.03, 5.745], [2.552, 3.622, 7.01], [-1.273, 4.527, 7.014], [-0.001, 3.628, 7.008], [0.006, -0.008, 7.005], [1.274, 0.906, 7.003], [-2.539, 3.607, 7.028], [1.273, 4.529, 7.012], [-0.005, 7.234, 7.034], [-2.561, 7.23, 7.025], [3.84, 4.51, 7.024], [-1.286, 8.131, 7.035], [1.289, 8.115, 7.038], [1.279, 5.442, 8.319], [-1.276, 5.449, 8.302], [1.28, 1.837, 8.276], [0.022, 9.894, 8.284], [2.54, 2.713, 8.281], [-0.01, 6.339, 8.317], [2.565, 6.308, 8.322], [-1.288, 9.056, 8.311], [-1.275, 1.792, 8.349], [0.002, 2.711, 8.332], [-3.824, 5.405, 8.318], [-2.555, 6.31, 8.336], [2.544, 3.709, 9.483], [0.033, 3.787, 9.405], [0.02, 0.045, 9.45], [-1.264, 4.489, 9.508], [1.271, 0.904, 9.45], [-2.523, 3.664, 9.536], [3.851, 4.398, 9.538], [-2.566, 7.308, 9.535], [-0.043, 7.306, 9.552], [1.272, 4.545, 9.571], [-1.292, 8.163, 9.608], [1.267, 8.083, 9.65], [1.304, 6.578, 11.233], [-1.279, 10.034, 11.105], [-3.872, 8.014, 11.329], [-1.406, 4.73, 11.444], [1.266, 9.096, 11.542], [-1.422, 7.444, 11.595], [0.065, 2.764, 12.018], [2.655, 4.607, 12.15], [-0.219, 5.867, 13.226], [2.279, 7.645, 13.326], [-0.62, 9.134, 13.379], [4.686, 4.392, 13.545], [2.108, 2.549, 13.54], [-3.175, 7.279, 13.527], [-0.552, 3.552, 14.24], [1.954, 5.372, 14.295], [1.166, 9.217, 15.028], [-1.315, 7.436, 14.995], [3.875, 5.422, 15.754], [1.316, 3.612, 15.765], [3.688, 2.979, 15.746], [1.126, 1.194, 15.786], [0.85, 7.004, 16.197], [-1.698, 5.192, 16.138], [0.623, 10.03, 17.155], [-1.925, 8.221, 17.145], [2.061, 5.283, 17.387], [-0.505, 3.482, 17.392], [1.878, 2.83, 18.181], [4.431, 4.637, 18.186], [-0.677, 6.444, 18.178], [1.882, 8.252, 18.18], [-0.848, 9.412, 18.973], [-3.41, 7.607, 18.978], [0.577, 4.671, 19.213], [3.135, 6.477, 19.215], [0.349, 7.697, 20.224], [-2.196, 5.887, 20.171], [2.635, 4.471, 20.578], [0.072, 2.69, 20.621], [-2.673, 9.279, 20.596], [-0.119, 11.082, 20.62], [-0.024, 5.454, 21.352], [2.594, 7.295, 21.348]]}}], "notes_on_the_results": {"notes": ["the search could add or remove atoms at the chemical potentials given, as if from a reservoir, and the interface energy includes what that gained; had the two crystals been their only source, with pure elements left over, the same cells would give 3.94 J/m², or less if those elements reacted in turn"]}, "run_times": ["structure search with the learned potential PET-MAD (252 atoms): 1,029 s on 16 vCPUs (Intel Xeon).", "r²SCAN relaxation in our DFT code (252 atoms): 507 s on 16 vCPUs (AMD EPYC).", "r²SCAN single point in our DFT code (252 atoms): 1,317 s on 16 vCPUs (AMD EPYC)."]}